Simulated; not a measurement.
{"formula": "Ga2GeO5", "space_group": "Pnnm", "property": "elastic stiffness", "method": {"name": "r²SCAN, from the stresses under strains of about 1% with the atoms relaxed, at 0 K", "program": "dft", "known_error": "In our tests of r²SCAN on semiconductors and insulators without moments, the bulk modulus was typically 6% from the measured one (167 crystals), and the shear modulus 4%, mostly too high (57)."}, "notes": ["The constants are the independent ones, in Voigt's notation, with x along a and y in the plane of a and b.", "The first three moduli are a polycrystal's, as Hill's means of Reuss's and Voigt's bounds, and they give the sound speeds and the Debye temperature. The hydrostatic bulk modulus is a single crystal's, in the limit of zero pressure. The minimum conductivity is Cahill's estimate of what vibrations alone would carry in the same solid fully disordered, at high temperature, and isn't the crystal's.", "An elastically stable crystal can still have unstable vibrations.", "The remaining notes are on the crystal's structure and ground state.", "The gap in r²SCAN is typically 20 to 30% too narrow, by our tests."], "values": {"bulk_modulus_GPa": 132, "shear_modulus_GPa": 62.8, "young_modulus_GPa": 163, "poisson_ratio": 0.3, "elastically_stable": true, "elastic_constants_GPa": {"C11": 168, "C12": 83.9, "C13": 96.3, "C22": 211, "C23": 98.4, "C33": 289, "C44": 56.8, "C55": 53.6, "C66": 81.3}, "density_g_per_cm3": 4.94, "hydrostatic_bulk_modulus_GPa": 129, "bulk_modulus_bounds_GPa": [129, 136], "shear_modulus_bounds_GPa": [61.2, 64.3], "universal_anisotropy_index": 0.31, "bulk_over_shear_modulus": 2.11, "young_moduli_along_x_y_z_GPa": [122, 158, 219], "linear_compressibilities_along_x_y_z_per_TPa": [3.92, 2.59, 1.27], "longitudinal_sound_speed_km_per_s": 6.62, "transverse_sound_speed_km_per_s": 3.57, "mean_sound_speed_km_per_s": 3.98, "debye_temperature_K": 514, "minimum_lattice_thermal_conductivity_W_per_m_K": 1.4}, "measured": ["Measured: density 4.98 g/cm³."], "structure": {"cell": {"a": 8.12, "b": 8.286, "c": 5.842}, "sites": [["Ga", "4e", 0, 0, 0.2437], ["Ga", "4g", 0.1304, 0.3601, 0], ["Ge", "4g", 0.2464, 0.7511, 0], ["O", "4g", 0.0741, 0.1367, 0], ["O", "4g", 0.1003, 0.5983, 0], ["O", "4g", 0.4309, 0.638, 0], ["O", "8h", 0.2289, 0.8732, 0.2439]], "relaxed_in": "r²SCAN", "starting_structure": "a calculated one from the Materials Cloud three-dimensional crystals database, as copied in the data set Massive Atomic Diversity"}, "ground_state": {"method": "r²SCAN", "program": "dft", "energy_above_hull_meV_per_atom": 14, "magnetic_order": "none"}, "run_times": {"this_property": ["r²SCAN relaxation in a fixed cell for the elastic constants, 7 runs (32 atoms, 48 k-points): from 33 s (2 steps) to 1.9 min (10 steps) on 16 vCPUs, summing to 9.0 min."]}}